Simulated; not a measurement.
{"formula": "ZnGaON", "space_group": "P1", "property": "orbital make-up of the electronic states", "method": {"name": "r²SCAN, with Löwdin's projections of the states", "program": "our DFT code", "known_error": "In our tests on 61 crystals, our DFT code and VASP agreed within 0.05 eV on a centre and 1 point on a share nine times in ten, but another choice of orbitals often changes a share by 10 to 60% of itself, and typically moves a centre by 0.1 eV, or by 0.3 for an early metal's d and 0.7 for a metal's p."}, "notes": ["Our DFT code projects the states on free atoms' orbitals, made orthogonal by Löwdin's method, and our own script averages over energy, so counts and shares are approximate.", "A shell's centre is the mean energy of the middle 80% of its filled states, over all its element's atoms, and its marks are the means around their 10% and 90% points. Its count includes its share of the bonds, so a formally empty shell has one too.", "What a shell has below the lowest energy that is counted, as in the 2s bands of N, O and F, is left out, so its count can be short.", "In our tests against measurement (in arXiv:1505.05245 and arXiv:2007.11150), r²SCAN put the d states of Zn and Cd 1.6 to 3.2 eV too high.", "Energies are from the Fermi level, and states are counted down to −12 eV, or −17 for Zn 3d and Ga 4s. A shell may have gaps between its marks, so its centre is a mean and needn't be a level. Weight in a distant band can pull a mark far out, and the centre too.", "Densities of states are of both spins, and are converged to about 5%, except beside narrow peaks and in dips. Those at the Fermi level are averaged over about 0.1 eV, so beside a steep edge they take in its tail.", "The rest of the states lies in shells that aren't named, such as most elements' outer s, or in no orbital, as between the atoms. Most metals' empty p shells aren't projected on, so their neighbours' counts and shares take in part of that weight."], "caution": "The crystal's structure or ground state is in some doubt; see the notes after the results.", "structure": {"cell": {"a": 6.443, "b": 6.447, "c": 10.402, "alpha": 89.97, "beta": 89.87, "gamma": 60.15}, "sites": [["Zn", "1a", 0, 0, 0], ["Zn", "1a", 0.01, 0.495, 0.0006], ["Zn", "1a", 0.1656, 0.6671, 0.7613], ["Zn", "1a", 0.1763, 0.1584, 0.7565], ["Zn", "1a", 0.504, 0.4891, 0.5204], ["Zn", "1a", 0.515, 0.4848, 0.0039], ["Zn", "1a", 0.6721, 0.6709, 0.2674], ["Zn", "1a", 0.68, 0.6665, 0.7565], ["Ga", "1a", 0.0067, 0.9952, 0.5211], ["Ga", "1a", 0.0177, 0.4921, 0.526], ["Ga", "1a", 0.1774, 0.6577, 0.2727], ["Ga", "1a", 0.1878, 0.1572, 0.2701], ["Ga", "1a", 0.508, 0.0033, 0.5213], ["Ga", "1a", 0.5133, 0.0011, 0.0144], ["Ga", "1a", 0.6698, 0.1567, 0.2716], ["Ga", "1a", 0.6798, 0.1506, 0.7629], ["O", "1a", 0.0117, 0.9937, 0.2117], ["O", "1a", 0.023, 0.4868, 0.2086], ["O", "1a", 0.1789, 0.663, 0.9648], ["O", "1a", 0.1894, 0.1532, 0.9664], ["O", "1a", 0.5035, 0.4884, 0.2121], ["O", "1a", 0.5154, 0.482, 0.7115], ["O", "1a", 0.6671, 0.6758, 0.9656], ["O", "1a", 0.6828, 0.6664, 0.4582], ["N", "1a", 0.0003, 0.9994, 0.7027], ["N", "1a", 0.0106, 0.4914, 0.7051], ["N", "1a", 0.1664, 0.6671, 0.4521], ["N", "1a", 0.1753, 0.1617, 0.452], ["N", "1a", 0.5058, 0.0029, 0.201], ["N", "1a", 0.5109, 0.9991, 0.701], ["N", "1a", 0.6705, 0.157, 0.9498], ["N", "1a", 0.6819, 0.1536, 0.4511]], "relaxed_in": "r²SCAN", "starting_structure": "a calculated one from the Open Quantum Materials Database"}, "values": {"filled_shells": {"Zn 3d": {"electrons_per_atom": 9.9, "centre_eV": -6.36, "lower_mark_eV": -7.7, "upper_mark_eV": -4.2}, "Ga 4s": {"electrons_per_atom": 0.7, "centre_eV": -7.84, "lower_mark_eV": -14.1, "upper_mark_eV": -4.3}, "Ga 4p": {"electrons_per_atom": 0.9, "centre_eV": -5.31, "lower_mark_eV": -8.0, "upper_mark_eV": -2.6}, "O 2p": {"electrons_per_atom": 5.2, "centre_eV": -5.46, "lower_mark_eV": -8.1, "upper_mark_eV": -2.8}, "N 2p": {"electrons_per_atom": 4.5, "centre_eV": -3.85, "lower_mark_eV": -7.2, "upper_mark_eV": -1.5}}, "states_at_the_fermi_level_per_eV_per_atom": 0.021, "mean_states_per_eV_per_atom_in_ranges_from_the_fermi_level": {"−1.5 to 0 eV": 0.081, "−0.3 to 0 eV": 0.069, "0 to 0.3 eV": 0.011, "0 to 1.5 eV": 0.023}, "shares_at_the_fermi_level_percent": {"N 2p": 68, "Zn 3d": 13, "O 2p": 4, "Ga 4s": 3, "Ga 4p": 3, "the rest": 9}, "states_at_the_fermi_level_per_eV_per_atom_of_its_element": {"Zn 3d": 0.011, "Ga 4s": 0.003, "Ga 4p": 0.002, "O 2p": 0.004, "N 2p": 0.059}}, "ground_state": {"method": "r²SCAN", "program": "our DFT code", "energy_above_hull_meV_per_atom": 91, "magnetic_order": "none"}, "notes_on_the_results": {"notes": ["Within 1.5 eV of the Fermi level the density of states, per eV and atom and averaged over about 0.1 eV, is highest (0.16) at the lower end of that range. Within 1.5 eV of the Fermi level it is lowest (0.010) at +0.15 eV.", "The remaining notes are on the crystal's structure and ground state.", "The crystal lies 91 meV per atom above another structure of this formula, one from our own calculations in space group P3m1.", "The ground state's bands, in r²SCAN, touch or overlap only slightly, and that functional can close a real gap."]}, "run_times": {"this_property": ["Our DFT code, r²SCAN single point with density of states (32 atoms, 196 k-points, 1,008-point k-mesh for the density of states): 12 min on 16 vCPUs (AMD EPYC)."]}}